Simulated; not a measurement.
{"material": "amorphous SiO₂/largely crystalline HfO₂ with an oxide layer of 75% Y and 25% Ti", "family": "dipole layers between amorphous silica and largely crystalline hafnia", "design": {"dopant": "Ti", "codopant": "Y", "share": 75}, "added_cations_1e14_per_cm2": {"Ti": 1.81, "Y": 5.44}, "method": "Learned potentials made this structure. NEP89 quenched the two films, and PET-MAD relaxed them, and then, with every mass set to 25 u, melted the middle of the stack at 5000 K, held it at 3200 K for 4.5 ps, cooled it to 1400 K in 9 ps and then to 100 K, and relaxed it. r²SCAN at 500 eV (PAW, Γ point, dipole correction) then relaxed it for up to 12 steps, towards 0.12 eV/Å. Atoms tagged 0 stayed where the potentials put them, and those tagged 2 moved as one body. The undoped stacks' and crystalline oxides' values were calculated beforehand in the DFT code, with the same PAW files. A threshold shift is the vacuum step of a blank, which is the same stack with a layer of HfO₂, less this stack's.", "check_against_measurements": "This method missed its check: for six elements, differences between mean shifts were 0.32 V off, where 0.25 was allowed and predicting no change gives 0.44. That supports a large change's direction, and not its size. The other quantities are unchecked. Measured with Ti alone, in other stacks: about +0.25 V for 1 nm of its oxide (Maeng et al., Applied Physics Letters 96, 082905, 2010). Measured with Y alone, in other stacks: −0.14 V for 0.1 nm of its oxide, and −0.22 V for 0.7 nm (Zheng et al., IEEE Transactions on Electron Devices, 2022).", "limits": "There is no silicon channel, gate metal or fixed charge, and the layer was put at the interface by hand. The potentials have no explicit long-range electrostatics. PET-MAD's energies favour large dipoles more than r²SCAN's do, so it probably exaggerates differences between layers. The slab's free faces can set its gap. The melt's height is fixed by an assumed volume for each oxide, which the added thickness mostly repeats.", "note": "This is one small glass. Its step scatters from glass to glass by 0.6 to 1.2 V, depending on the layer, so only the mean of many is a prediction. A state's shares are as the DFT code divides it among the atoms, and another division would give other shares.", "zero_of_the_shifts": "The blank only adds HfO₂ to HfO₂, which should shift nothing, yet its vacuum step lies 0.26 ± 0.05 V from that of the stack with no layer, for an unknown cause. So the zero of these shifts is unsure by about that much, and those from the blank were mostly more negative than the measured ones. This layer's mean shift is negative from the blank and positive from the stack with no layer, so the calculation doesn't show which way it moves a threshold.", "threshold_shift_of_all_cells_V": {"mean": -0.217, "standard_error": 0.07, "cells": 128, "mean_from_the_stack_with_no_layer": 0.047}, "r2SCAN": {"vacuum_step_hafnia_less_silica_eV": -1.861, "slab_gap_eV": 4.092, "highest_filled_state_shares": {"Si": 0.01, "O": 0.94, "Hf": 0.0, "Y": 0.04, "Ti": 0.01}, "lowest_empty_state_shares": {"Si": 0.01, "O": 0.25, "Hf": 0.02, "Y": 0.04, "Ti": 0.68}, "threshold_shift_V": 0.078, "largest_force_left_eV_per_angstrom": 0.094, "dopants": {"Ti": {"effective_coordination_number": 3.97, "oxygen_bond_angstrom": 1.806, "share_of_its_oxygens_on_Si": 0.29, "share_of_its_oxygens_on_Hf": 0.14}, "Y": {"effective_coordination_number": 5.12, "oxygen_bond_angstrom": 2.274, "share_of_its_oxygens_on_Si": 0.5, "share_of_its_oxygens_on_Hf": 0.35}}, "Si_O_Si_bridges": 41, "oxygens_on_one_Si": 14, "O_O_bonds": 0}, "structure_from_the_learned_potentials": {"cell_angstrom": [10.5, 10.5, 29.0], "elements": "Si Si Si O O Si O Si O O O O O Si O Si O Si O O O Si O O Si O O O O O Si Si Si O Si Si O Si O O O O Si O Si O O O O O Si Si O O O Si Si O O O Si O O Si O O O O O O O O O O Hf O Hf Hf Hf O O Hf O O O O O O Hf Hf O Hf Hf O O Hf Hf O O Hf Hf Hf O O O Hf O Hf O Hf Hf O O O O O Hf O O Hf O O O O O O O O O O Hf O O O O O Hf O O Hf O O O Hf O Y O O O Y Ti Y O Y O O O O O Y Y Ti O O O", "tags": "011111111000010101011101111100100011001111100111110000000001000010010111211122221121122112212122121221212111221211121122111121211211222121222221111111111111111111111", "positions_angstrom": [[6.223, 4.49, 6.45], [6.164, 4.111, 9.59], [8.584, 2.449, 10.747], [4.089, 2.374, 12.41], [9.165, 9.461, 15.831], [1.461, 5.487, 10.931], [0.852, 4.776, 9.6], [2.674, 7.459, 16.672], [4.073, 8.286, 16.675], [4.187, 0.811, 5.799], [7.568, 8.087, 5.901], [6.368, 3.982, 7.978], [7.666, 4.291, 5.702], [4.344, 8.484, 12.85], [9.73, 7.758, 7.382], [3.824, 0.827, 11.863], [4.166, 2.169, 7.993], [7.552, 10.353, 11.716], [9.373, 4.705, 7.636], [9.251, 2.993, 12.109], [2.262, 0.46, 12.136], [1.565, 9.569, 12.652], [4.89, 8.663, 6.254], [9.365, 1.236, 14.581], [10.252, 10.462, 15.133], [6.267, 5.639, 10.195], [7.15, 6.548, 12.507], [6.676, 9.56, 10.53], [3.679, 10.112, 8.093], [10.27, 10.38, 7.11], [6.941, 9.448, 8.925], [9.988, 9.17, 8.123], [6.169, 7.696, 6.71], [6.127, 0.39, 8.275], [5.84, 6.251, 11.647], [4.068, 3.839, 11.616], [9.416, 6.224, 5.352], [9.2, 7.764, 5.847], [9.508, 2.959, 9.57], [0.512, 5.765, 12.222], [2.718, 8.475, 13.016], [0.701, 8.937, 11.445], [0.872, 8.046, 10.05], [8.571, 9.499, 8.801], [10.389, 3.931, 8.649], [4.804, 7.525, 11.586], [8.55, 0.831, 10.847], [7.132, 3.114, 10.417], [9.948, 7.324, 10.011], [8.202, 9.159, 12.617], [9.216, 4.729, 6.006], [3.746, 9.859, 6.473], [6.428, 7.874, 8.333], [5.076, 3.48, 5.844], [2.205, 9.547, 5.932], [0.645, 10.102, 5.776], [0.906, 2.618, 6.107], [0.977, 9.071, 8.744], [0.717, 1.18, 5.304], [4.679, 3.682, 10.137], [3.995, 2.358, 6.373], [5.842, 6.102, 6.412], [2.51, 2.918, 5.981], [4.596, 0.791, 8.756], [4.269, 0.825, 10.327], [0.59, 2.769, 7.727], [10.373, 3.712, 5.43], [2.032, 6.926, 10.336], [10.183, 8.895, 5.081], [5.156, 7.865, 14.084], [4.602, 10.128, 12.685], [2.602, 4.472, 11.515], [9.75, 4.662, 22.097], [6.246, 5.531, 18.502], [8.23, 4.751, 18.733], [2.917, 0.207, 18.245], [1.002, 0.527, 22.39], [6.25, 8.436, 23.486], [2.746, 3.189, 23.489], [6.25, 9.909, 22.097], [4.808, 2.764, 18.817], [9.54, 1.823, 19.753], [6.25, 1.937, 21.904], [0.937, 0.898, 20.108], [7.085, 8.278, 18.336], [4.498, 1.892, 23.862], [1.0, 1.897, 23.862], [4.452, 0.789, 20.356], [6.216, 1.637, 19.783], [9.75, 3.191, 23.489], [2.752, 9.912, 22.103], [10.015, 7.341, 19.723], [6.247, 3.188, 23.488], [6.296, 0.438, 18.164], [1.0, 7.145, 23.862], [9.753, 8.44, 23.491], [4.615, 10.122, 17.233], [2.75, 1.94, 21.903], [4.53, 8.454, 19.455], [4.5, 0.526, 22.388], [4.498, 5.774, 22.382], [8.01, 9.844, 17.567], [6.253, 7.186, 21.9], [0.901, 0.498, 16.158], [7.996, 1.893, 23.86], [0.864, 10.064, 18.123], [8.101, 6.293, 20.225], [2.822, 1.895, 19.613], [8.001, 7.143, 23.855], [0.999, 5.779, 22.386], [6.14, 7.216, 19.695], [0.996, 4.34, 23.915], [7.665, 3.075, 19.698], [1.592, 2.462, 18.039], [9.497, 0.807, 18.048], [4.499, 4.334, 23.91], [1.073, 4.597, 18.393], [1.087, 6.056, 20.208], [9.756, 1.942, 21.905], [2.751, 8.438, 23.489], [4.943, 5.003, 12.458], [6.276, 3.452, 14.731], [1.28, 8.63, 19.706], [4.178, 0.979, 15.831], [7.998, 4.335, 23.911], [4.44, 5.974, 20.24], [9.752, 9.912, 22.102], [7.98, 0.588, 20.303], [10.014, 3.698, 19.278], [6.249, 4.659, 22.097], [2.869, 7.447, 19.855], [9.617, 8.91, 18.558], [4.502, 7.141, 23.855], [2.749, 7.189, 21.902], [9.761, 7.191, 21.903], [4.03, 4.338, 16.483], [7.999, 5.774, 22.384], [1.448, 8.443, 16.986], [2.747, 4.662, 22.1], [8.0, 0.524, 22.389], [4.502, 9.582, 23.914], [7.999, 9.584, 23.914], [1.002, 9.588, 23.919], [4.378, 4.655, 18.411], [2.74, 4.006, 19.476], [0.562, 5.674, 14.587], [9.23, 4.267, 14.516], [6.588, 9.908, 15.883], [7.979, 3.904, 16.981], [6.05, 1.237, 14.624], [7.583, 4.485, 15.364], [9.21, 7.21, 12.028], [2.596, 6.582, 15.305], [7.498, 8.105, 14.575], [0.548, 9.816, 13.862], [1.083, 4.486, 16.438], [1.154, 3.09, 14.101], [6.803, 0.864, 12.708], [9.858, 5.997, 18.238], [4.708, 5.681, 14.858], [2.241, 2.476, 16.018], [9.943, 2.77, 13.754], [6.765, 6.119, 15.459], [2.773, 6.38, 18.014], [9.447, 7.054, 14.217]]}, "structure_after_r2SCAN": {"cell_angstrom": [10.5, 10.5, 29.0], "elements": "Si Si Si O O Si O Si O O O O O Si O Si O Si O O O Si O O Si O O O O O Si Si Si O Si Si O Si O O O O Si O Si O O O O O Si Si O O O Si Si O O O Si O O Si O O O O O O O O O O Hf O Hf Hf Hf O O Hf O O O O O O Hf Hf O Hf Hf O O Hf Hf O O Hf Hf Hf O O O Hf O Hf O Hf Hf O O O O O Hf O O Hf O O O O O O O O O O Hf O O O O O Hf O O Hf O O O Hf O Y O O O Y Ti Y O Y O O O O O Y Y Ti O O O", "tags": "011111111000010101011101111100100011001111100111110000000001000010010111211122221121122112212122121221212111221211121122111121211211222121222221111111111111111111111", "positions_angstrom": [[6.223, 4.49, 6.45], [6.164, 4.134, 9.579], [8.576, 2.488, 10.717], [4.107, 2.457, 12.393], [9.193, 9.725, 15.752], [1.442, 5.53, 10.92], [0.815, 4.786, 9.622], [2.703, 7.738, 16.533], [4.088, 8.583, 16.54], [4.187, 0.811, 5.799], [7.568, 8.087, 5.901], [6.368, 3.982, 7.978], [7.666, 4.291, 5.702], [4.391, 8.586, 12.774], [9.73, 7.758, 7.382], [3.832, 0.911, 11.844], [4.166, 2.169, 7.993], [7.557, 10.429, 11.686], [9.373, 4.705, 7.636], [9.283, 3.132, 12.014], [2.269, 0.544, 12.092], [1.598, 9.636, 12.594], [4.89, 8.663, 6.254], [9.509, 1.411, 14.377], [10.325, 10.646, 15.025], [6.283, 5.668, 10.158], [7.145, 6.567, 12.49], [6.688, 9.607, 10.521], [3.679, 10.112, 8.093], [10.27, 10.38, 7.11], [6.94, 9.459, 8.915], [9.988, 9.17, 8.123], [6.169, 7.696, 6.71], [6.127, 0.39, 8.275], [5.855, 6.312, 11.591], [4.059, 3.915, 11.579], [9.416, 6.224, 5.352], [9.2, 7.764, 5.847], [9.464, 2.954, 9.503], [0.512, 5.85, 12.213], [2.766, 8.547, 12.912], [0.711, 8.994, 11.415], [0.871, 8.066, 10.049], [8.571, 9.499, 8.801], [10.389, 3.931, 8.649], [4.853, 7.615, 11.519], [8.598, 0.874, 10.843], [7.104, 3.125, 10.424], [9.951, 7.344, 10.018], [8.189, 9.246, 12.609], [9.216, 4.729, 6.006], [3.746, 9.859, 6.473], [6.428, 7.874, 8.333], [5.076, 3.48, 5.844], [2.205, 9.547, 5.932], [0.645, 10.102, 5.776], [0.906, 2.618, 6.107], [0.977, 9.071, 8.744], [0.717, 1.18, 5.304], [4.662, 3.74, 10.105], [3.995, 2.358, 6.373], [5.842, 6.102, 6.412], [2.51, 2.918, 5.981], [4.596, 0.791, 8.756], [4.279, 0.879, 10.317], [0.59, 2.769, 7.727], [10.373, 3.712, 5.43], [2.037, 6.948, 10.315], [10.183, 8.895, 5.081], [5.202, 8.0, 14.018], [4.624, 10.229, 12.659], [2.582, 4.509, 11.489], [9.781, 5.003, 21.953], [6.265, 5.841, 18.36], [8.25, 5.06, 18.576], [2.943, 0.514, 18.123], [1.032, 0.868, 22.246], [6.281, 8.776, 23.342], [2.777, 3.53, 23.345], [6.281, 10.25, 21.953], [4.842, 3.078, 18.698], [9.578, 2.145, 19.61], [6.281, 2.278, 21.76], [0.969, 1.209, 19.993], [7.105, 8.588, 18.185], [4.529, 2.233, 23.718], [1.031, 2.238, 23.718], [4.492, 1.102, 20.218], [6.253, 1.956, 19.645], [9.781, 3.532, 23.345], [2.782, 10.253, 21.959], [10.041, 7.643, 19.577], [6.278, 3.529, 23.344], [6.328, 0.758, 18.039], [1.031, 7.486, 23.718], [9.784, 8.781, 23.347], [4.653, 10.394, 17.134], [2.781, 2.28, 21.759], [4.558, 8.767, 19.292], [4.531, 0.866, 22.244], [4.529, 6.115, 22.238], [8.04, 10.175, 17.461], [6.284, 7.527, 21.756], [0.948, 0.74, 16.046], [8.027, 2.234, 23.716], [0.899, 10.358, 18.009], [8.128, 6.614, 20.078], [2.858, 2.205, 19.496], [8.032, 7.484, 23.712], [1.03, 6.12, 22.242], [6.174, 7.523, 19.545], [1.027, 4.68, 23.771], [7.696, 3.392, 19.548], [1.588, 2.756, 17.952], [9.537, 1.127, 17.91], [4.529, 4.675, 23.766], [1.097, 4.883, 18.286], [1.124, 6.371, 20.065], [9.787, 2.283, 21.761], [2.782, 8.779, 23.345], [4.917, 5.099, 12.398], [6.309, 3.691, 14.613], [1.313, 8.935, 19.582], [4.19, 1.247, 15.739], [8.029, 4.676, 23.767], [4.468, 6.297, 20.102], [9.783, 10.253, 21.958], [8.018, 0.909, 20.162], [10.026, 4.033, 19.172], [6.28, 5.0, 21.953], [2.9, 7.763, 19.71], [9.636, 9.237, 18.469], [4.532, 7.482, 23.711], [2.78, 7.53, 21.758], [9.792, 7.532, 21.759], [4.034, 4.56, 16.391], [8.03, 6.115, 22.24], [1.471, 8.707, 16.882], [2.778, 5.003, 21.956], [8.031, 0.865, 22.245], [4.533, 9.923, 23.77], [8.03, 9.925, 23.77], [1.033, 9.929, 23.775], [4.4, 4.953, 18.295], [2.771, 4.305, 19.367], [0.604, 5.89, 14.534], [9.307, 4.432, 14.41], [6.592, 10.191, 15.782], [8.032, 4.172, 16.848], [6.027, 1.477, 14.497], [7.644, 4.717, 15.209], [9.172, 7.283, 12.016], [2.64, 6.819, 15.198], [7.51, 8.31, 14.583], [0.625, 9.865, 13.841], [1.101, 4.741, 16.348], [1.271, 3.322, 14.009], [6.802, 0.982, 12.626], [9.878, 6.308, 18.089], [4.747, 5.844, 14.754], [2.284, 2.711, 15.935], [10.064, 2.977, 13.628], [6.77, 6.309, 15.41], [2.822, 6.67, 17.884], [9.418, 7.199, 14.211]]}, "run_times": ["melt and quench of 2 cells with the learned potential PET-MAD, 64 runs (165 atoms): 2,120 to 9,281 s each on 4 vCPUs (AMD EPYC, Intel Xeon).", "r²SCAN relaxation, 128 runs (165 atoms): 113 to 1,138 s each on 16 vCPUs (AMD EPYC, Intel Xeon).", "HSE06 single point, 4 runs (165 atoms): 720 to 931 s each on 16 vCPUs (Intel Xeon)."]}